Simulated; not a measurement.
{"step": "Cu(P(CH3)3)(Cp)* → Cu(P(CH3)3)* + (Cp)*", "covered_by": "Al*, 29 in the cell, or 15.9 a nm²", "abbreviations": {"Cp": "cyclopentadienyl, C5H5"}, "face": "θ-CuAl₂(001)", "about": "Part of a network of reactions for the thermal atomic layer deposition of CuAl2 on itself. The slab was cut from the crystal at rev-vdW-DF2's lattice (a = 6.044, c = 4.870 Å), and is 7.1 Å thick, with its lowest 55% of atoms held and Al outermost. In rev-vdW-DF2 it had the lowest surface energy of 29 endings of 9 low-index faces that aren't polar, each in its smallest cell, at chemical potentials midway between those of the film's equilibria with its two neighbouring solids. In rev-vdW-DF2's tests of this slab with Cl, CO and an adatom, a finer k-mesh than the energies' moved an energy of adsorption by up to 0.07 eV (5.8%), a wider cell (where the site was the same) by 0.02 eV (1.8%), and more held layers by 0.10 eV (8.0%), where the percentages are of those energies' mean size. The film is taken to be this form of the crystal, though it may grow in another, or be amorphous.", "method": "Plane-wave PAW DFT in our DFT code. rev-vdW-DF2 made the structures and vibrations, from starts that learned potentials proposed, and r²SCAN+rVV10, optB88-vdW and RPBE are single points on those structures. optB88-vdW is close kin to rev-vdW-DF2, so their agreement shows little. RPBE has no dispersion, so it binds large fragments too weakly, to the slab and to each other. A star marks what is adsorbed. Energies are electronic, with no zero-point energy unless they say so. PET-MAD ran with D3 dispersion. The slab is Al80Cu30, with its lowest 60 atoms held, in a cell of 1.83 nm² by 30 Å, with a dipole correction. Its k-mesh is 2×2 shifted for structures and 3×3 for energies, which are extrapolated from a Gaussian smearing of 0.2 eV. Each energy had a search for lower electronic states. rev-vdW-DF2's also tested for a magnet, and the other methods have spin only where it found one. In a bond or a structure the slab's atoms are marked (s) and the layer's (l), and z is from the slab's highest atom under the layer alone. Atoms count as bonded within 1.22 times the sum of their covalent radii plus 0.1 Å, and hollows of different stacking aren't told apart. Wavenumbers are with the slab held still, so by the reduced mass the stretch of a bond to one of its atoms is too low, by up to about half where that atom is much the lighter. The layer is held still too, so the stretch of a heavy atom's bond to one of its light atoms can be several times too low. The layer serves as the surface. Its atoms stay near their places in the lowest arrangement found in which all touch the slab, and none of the slab's moves by over about 1.8 Å. Each energy is taken against that layer alone. Whatever the equation names is added to the whole layer. Whether such a layer would form, or last at a process's temperature, isn't tested here. Each reactant and product is at its lowest found, in a cell of its own with the whole layer. But Cu(P(CH3)3)(Cp)* was sought by landing the free molecule, so a lower form may lie behind a barrier. A path may pass through such a form, and the values still count from the given one.", "the_layer_alone_in_rev-vdW-DF2": {"copies_by_their_bonds": {"Al to 4 Al and 1 Cu": 9, "Al to 2 Al": 7, "Al to 1 Al": 7, "no bond to the slab": 3, "Al to 3 Al": 2, "Al to 3 Al and 1 Cu": 1}, "contacts_of_bonding_length_between_copies": {"Al–Al": 73}}, "search": "The learned potential PET-MAD began 32 scans, and refined the lowest. DFT tried 4 of its lowest paths, and a lower one may exist. Moves between sites are taken to be faster than the step.", "known_errors": ["Against 15 barriers of small molecules on Ru, Rh, Ir and NiAl, derived from measurements (three are those of functionals that match molecular beams, one of them RPBE), the mean absolute error was 0.41 eV (46% of the mean size) in rev-vdW-DF2, 0.50 (55%) in r²SCAN+rVV10, 0.35 (39%) in optB88-vdW and 0.16 (18%) in RPBE. On average rev-vdW-DF2 put the 7 from the gas 0.56 eV (77%) too low, the 5 splittings on the surface 0.29 eV (31%) too low and the 3 recombinations 0.28 eV (22%) too high. In rev-vdW-DF2, 29 differences between them of over 0.2 eV (0.87 on average) were 58% off, and 86% had the right sign. So rev-vdW-DF2 missed our pass mark (0.2 eV and 25%, with differences under 50% off and 85% right in sign). RPBE met it. Trends between faces are barely tested. No measured case had a halogen, a precursor or a large ligand, or was on Mo or a silicide.", "In all 26 whole reactions that were checked against tabulated enthalpies (of metal halides, carbonyls and RuO₄), all four methods put the way from the gaseous precursor to the film too far uphill, by a mean 1.6 to 1.9 eV a molecule (47% to 57% of the mean size). Their spread doesn't show this error, and how it's shared among the steps is unknown.", "That check is of clean faces. Among spectators only two values were checked, water's binding among O on Ru and CO's barrier to burning among O on Rh (with 0.44 of a layer, against the measured 0.5), and the mean absolute error was 0.18 eV (20% of the mean size) in rev-vdW-DF2, 0.33 (37%) in r²SCAN+rVV10, 0.18 (21%) in optB88-vdW and 0.27 (30%) in RPBE. These are too few for a pass.", "A lower arrangement may exist. A fragment that is no step's reactant has seldom had such a start.", "Of 161 random states and tops on covered faces, a search twice as long from another seed found one lower by over 0.1 eV for 29 (18%), by 1.12 eV at most, and only a higher one for 25. It found one for 1 of the 2 that had none.", "In 14 random cases with no spin in the narrower cells, VASP's r²SCAN+rVV10 gave the saddles' heights over their two ends within 0.008 eV of this program's on average (1.0% of their mean size), and 0.04 eV at worst."], "outcome": "The top is a saddle that was converged on DFT's forces, with a negative curvature along its mode. DFT relaxations from its two sides gave the structures before and after it. Those could stop at 0.05 eV/Å, so either may be a shelf and no true minimum. The saddle's mode hardly changes the reacting Cu–C distance, so it's mainly another motion, such as a turn, a slide or an approach to the slab.", "top_above_the_reactants_eV": {"covered": {"RPBE": 0.15}, "clean": {"rev-vdW-DF2": 0.04, "r²SCAN+rVV10": 0.06, "optB88-vdW": 0.03, "RPBE": 0.01}}, "top_above_the_free_molecule_eV": {"covered": {"r²SCAN+rVV10": -1.88, "optB88-vdW": -1.89, "RPBE": -0.41, "signs": "agree"}, "clean": {"rev-vdW-DF2": -1.73, "r²SCAN+rVV10": -1.72, "optB88-vdW": -1.91, "RPBE": -0.46}}, "rise_of_the_top_from_the_clean_face_eV": {"r²SCAN+rVV10": -0.16, "optB88-vdW": 0.01, "RPBE": 0.05, "signs": "differ, but only by RPBE's"}, "rates": {"about": "By transition-state theory, at kT/h over the highest in free energy of the top and the two sides, with no tunnelling, diffusion or count of equivalent paths. Where two fragments meet, a constant is per site, and is to be multiplied by both coverages. The adsorbate's atoms vibrate harmonically on a rigid slab, with imaginary modes and those under 50 cm⁻¹ raised to that, which understates the entropy of what is loosely bound. They leave out the layer's own vibrations and the entropy of its arrangements. The products apart have no energy here, so no rise to them is counted.", "°C": [200, 300, 400], "forward": {"rev-vdW-DF2_zero_point_change_to_the_top_eV": -0.01, "rev-vdW-DF2_prefactor_over_the_top_at_300_°C_per_s": "2.7e+12", "log10_rate_constant_per_s": {"rev-vdW-DF2": [10.4, 10.8, 11.0], "r²SCAN+rVV10": [10.4, 10.7, 11.0], "optB88-vdW": [10.4, 10.8, 11.0], "RPBE": [10.9, 11.2, 11.4], "range": [0.5, 0.5, 0.4], "range_without_RPBE": [0.0, 0.1, 0.0]}}, "from_the_gas": {"about": "Of an ideal gas that is trapped at every collision, and then either leaves or takes this step, on 15 sites a nm².", "collisions_per_site_and_s_at_10_Pa": [5600.0, 5100.0, 4700.0], "log10_chance_per_collision": {"rev-vdW-DF2": [0.0, 0.0, 0.0], "r²SCAN+rVV10": [0.0, 0.0, 0.0], "optB88-vdW": [0.0, 0.0, 0.0], "RPBE": [-1.9, -2.5, -2.9], "range": [1.9, 2.5, 2.9], "range_without_RPBE": [0.0, 0.0, 0.0]}}}, "in_rev-vdW-DF2": {"apart": {"Cu(P(CH3)3)(Cp)*": "Cu to 4 Al; C to 1 Al"}, "along_the_path": {"before": {"eV_against_the_top_on_the_structures_mesh": -0.07, "parting_Cu1–C19_Å": 2.21, "bonded": "Cu to 3 Al; C to 1 Al"}, "top": {"eV_against_the_top_on_the_structures_mesh": 0.0, "parting_Cu1–C19_Å": 2.27, "bonded": "Cu to 3 Al; C to 1 Al"}, "after": {"eV_against_the_top_on_the_structures_mesh": -0.2, "parting_Cu1–C19_Å": 2.73, "bonded": "Cu to 3 Al; C to 1 Al (×2)"}}, "at_the_top": {"bonds_to_the_slab_Å": {"Cu1–Al(l)": [2.46, 2.46, 2.68], "C17–Al(l)": [2.17]}, "own_bonds_Å": {"Cu1–P6": 2.3, "C2–P6": 1.83, "P6–C7": 1.84, "P6–C11": 1.84, "C15–C17": 1.44, "Cu1–C19": 2.27, "C17–C19": 1.46, "C19–C21": 1.41, "C15–C23": 1.4, "C21–C23": 1.42}, "bader_charge_e": -1.04, "bader_charges_e": {"Cu1": -0.54, "C2": -0.56, "P6": 1.52, "C7": -0.53, "C11": -0.52, "C15": -0.1, "C17": -0.44, "C19": -0.15, "C21": -0.08, "C23": -0.05}, "work_function_eV": {"the_layer_alone": 4.29, "with_it": 3.56}, "wavenumbers_cm-1": "29 37 50 61 72 78 90 97 112 124 151 157 178 188 208 211 235 251 252 263 320 579 589 643 702 708 715 729 753 769 794 819 820 823 833 872 926 929 932 980 988 1048 1055 1099 1235 1264 1267 1287 1313 1348 1388 1393 1398 1401 1406 1417 1422 1442 2914 2930 2940 2996 3004 3010 3019 3023 3034 3073 3099 3106 3120 3135", "structure_Å": "Cu1 0.00 0.00 4.39; C2 -2.49 2.44 5.45; H3 -3.35 1.81 5.18; H4 -2.76 3.08 6.31; H5 -2.25 3.08 4.59; P6 -1.06 1.39 5.88; C7 0.12 2.60 6.58; H8 0.49 3.26 5.77; H9 0.99 2.08 7.01; H10 -0.36 3.21 7.36; C11 -1.68 0.54 7.39; H12 -2.50 -0.14 7.12; H13 -2.06 1.28 8.11; H14 -0.88 -0.04 7.87; C15 1.99 -3.15 5.03; H16 2.64 -3.92 4.60; C17 2.40 -1.80 5.32; H18 3.43 -1.49 5.50; C19 1.25 -1.14 5.91; H20 1.32 -0.22 6.50; C21 0.18 -2.07 5.91; H22 -0.82 -1.90 6.29; C23 0.64 -3.29 5.35; H24 0.03 -4.17 5.18; Al(l) 0.99 1.53 2.73; Al(l) -0.29 -0.88 2.11; Al(l) 2.12 -1.19 3.26"}}, "doubts": ["Some of these results are doubtful; see the notes after them."], "notes_on_the_results": {"doubts": ["In rev-vdW-DF2 3 of 4 starts of Cu(P(CH3)3)(Cp)* didn't stay as they were. The lowest of those became Cu(P(CH3)3)* + (Cp)*, 0.23 eV below the given state, which may be short-lived.", "On a rigid slab the saddle has no imaginary mode, so its lowest one is left out of the rates."]}, "run_times": ["a search for a fragment's layers with the learned potential PET-MAD (140 atoms): 4,751 s on 16 vCPUs (AMD EPYC).", "anneals by molecular dynamics, and relaxations with a learned potential, and not DFT (139 atoms): 157 s on one shared H100.", "relaxations with a learned potential, and not DFT (139 atoms): 3 s on one shared H100.", "rev-vdW-DF2 relaxation of a slab in our DFT code, 5 runs (139 atoms): 76 to 296 s each on 16 vCPUs (AMD EPYC, Intel Xeon).", "rev-vdW-DF2 single point on a slab in our DFT code, with a search for lower electronic states, 3 runs (139 to 163 atoms): 48 to 547 s each on 16 vCPUs (AMD EPYC, Intel Xeon).", "a search for a fragment's poses with the learned potential PET-MAD (163 atoms): 3,110 s on 16 vCPUs (Intel Xeon).", "a search for a step's saddles with the learned potential PET-MAD (163 atoms): 2,129 s on 16 vCPUs (Intel Xeon).", "rev-vdW-DF2 search for a saddle and its ends in our DFT code, with the learned potential PET-MAD choosing the steps (163 atoms): 8,984 s on 16 vCPUs (Intel Xeon).", "a run of our DFT code that needed more memory (139 atoms): 433 s on 16 vCPUs (Intel Xeon).", "rev-vdW-DF2 single point on a slab in our DFT code, with a search for lower electronic states (139 atoms): 211 s on 32 vCPUs (Intel Xeon).", "r²SCAN+rVV10 single point on a slab in our DFT code, with a search for lower electronic states, 2 runs (139 to 163 atoms): 375 to 388 s each on 16 vCPUs (AMD EPYC, Intel Xeon).", "optB88-vdW single point on a slab in our DFT code, with a search for lower electronic states, 2 runs (139 to 163 atoms): 80 to 111 s each on 16 vCPUs (AMD EPYC).", "RPBE single point on a slab in our DFT code, with a search for lower electronic states, 2 runs (139 to 163 atoms): 84 to 186 s each on 16 vCPUs (AMD EPYC, Intel Xeon).", "rev-vdW-DF2 force constants of an adsorbate by finite differences in our DFT code, 4 runs (163 atoms): 1,012 to 3,134 s each on 16 vCPUs (AMD EPYC, Intel Xeon)."]}